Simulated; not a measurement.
{"formula": "RbCuCl3", "space_group": "Pbcn", "property": "electric field gradients and quadrupole couplings", "method": {"name": "r²SCAN+U+rVV10 (U = 3 eV on Cu)", "program": "dft", "known_error": "In our tests on 74 crystals, none a known magnet or with a U, 83 quadrupole couplings lay typically 10% from the measured ones, but small ones can be far off, and in four salts with nearly degenerate d orbitals Fe's Mössbauer splittings were mostly 1.6 to 3 times too large."}, "notes": ["The gradients are for atoms at rest. Vzz is the tensor's principal value of largest size. A coupling is the size of eQVzz/h, for the isotope's tabulated quadrupole moment Q (Stone, IAEA, INDC(NDS)-0833, 2021). A site's number counts its element's sites in the structure's order.", "The gradients are those of the magnetic state, whose order, uneven filling of the orbitals or slight distortion can give a site a gradient or an asymmetry that the structure's symmetry forbids. Where it makes a site's atoms differ, the largest is given. An NQR line leaves out the hyperfine field of that order, which would split it.", "The remaining notes are on the crystal's structure and ground state.", "In our tests on five chlorides and bromides, the gap in r²SCAN with a U was up to 1.5 eV too narrow.", "r²SCAN+U+rVV10 can choose the wrong magnetic order, or give one to a crystal that really has none."], "caution": "The crystal's structure or ground state is in some doubt; see the notes after the results.", "structure": {"cell": {"a": 6.929, "b": 11.72, "c": 6.082}, "sites": [["Rb", "4c", 0, 0.3362, 0.25], ["Cu", "4a", 0, 0, 0], ["Cl", "4c", 0, 0.8468, 0.25], ["Cl", "8d", 0.2451, 0.0849, 0.1939]], "relaxed_in": "r²SCAN+U+rVV10 (U = 3 eV on Cu)", "starting_structure": "a calculated one from the Materials Project"}, "values": {"sites": {"Rb": {"Vzz_1e21_V_per_m2": 2.72, "asymmetry": 0.18, "isotope": "87Rb", "quadrupole_coupling_size_MHz": 8.76, "highest_NQR_line_MHz": 4.41}, "Cu": {"Vzz_1e21_V_per_m2": -15.8, "asymmetry": 0.31, "Vzz_axis": "at 89° to its shortest bond (to Cl)", "isotope": "63Cu", "quadrupole_coupling_size_MHz": 83.9, "highest_NQR_line_MHz": 42.6}, "Cl1": {"Vzz_1e21_V_per_m2": -11.6, "asymmetry": 0.13, "isotope": "35Cl", "quadrupole_coupling_size_MHz": 23.0, "highest_NQR_line_MHz": 11.5}, "Cl2": {"Vzz_1e21_V_per_m2": 11.8, "asymmetry": 0.37, "isotope": "35Cl", "quadrupole_coupling_size_MHz": 23.2, "highest_NQR_line_MHz": 11.9}}}, "ground_state": {"method": "r²SCAN+U+rVV10", "program": "dft", "energy_above_hull_meV_per_atom": 0, "magnetic_order": "antiferromagnetic"}, "notes_on_the_results": {"notes": ["By Löwdin's projections, Cu's d orbitals hold 9.42 electrons, and dxy + dx²−y² − (dxz + dyz)/2 − dz² is −0.53, with z along the axis of Vzz. These counts move charge from anions to cations, so they compare only between sites with like neighbours, and to about 0.03 electron. A positive imbalance makes Vzz more positive, but uneven p orbitals, which aren't counted, often outweigh it.", "The remaining notes are on the crystal's structure and ground state.", "The electrons with a U may settle in several states, and this is the lowest that a search found in this cell."]}, "run_times": {"this_property": ["r²SCAN+U+rVV10 single point with electric field gradients (40 atoms, 40 k-points, spin-polarised): 1.7 min on 16 vCPUs (AMD EPYC).", "r²SCAN+U+rVV10 single point (40 atoms, 40 k-points, spin-polarised): 2.1 min on 16 vCPUs (AMD EPYC).", "Together these used 62 vCPU-minutes."]}}